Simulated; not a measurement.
{"formula": "Cr4AlSiC2", "space_group": "P-6m2", "property": "electric field gradients and quadrupole couplings", "method": {"name": "r²SCAN", "program": "dft", "known_error": "In our tests on 74 crystals, none a known magnet or with a U, 83 quadrupole couplings lay typically 10% from the measured ones, but small ones can be far off, and in four salts with nearly degenerate d orbitals Fe's Mössbauer splittings were mostly 1.6 to 3 times too large."}, "notes": ["The gradients are for atoms at rest. Vzz is the tensor's principal value of largest size. A coupling is the size of eQVzz/h, for the isotope's tabulated quadrupole moment Q (Stone, IAEA, INDC(NDS)-0833, 2021). A site's number counts its element's sites in the structure's order.", "The gradients are those of the magnetic state, whose order, uneven filling of the orbitals or slight distortion can give a site a gradient or an asymmetry that the structure's symmetry forbids. Where it makes a site's atoms differ, the largest is given. An NQR line leaves out the hyperfine field of that order, which would split it.", "The remaining notes are on the crystal's structure and ground state.", "r²SCAN puts the magnetic metals Cr, Fe and Co too low in energy beside many of their compounds, so one that has been made can seem unstable, most of all where that element is among its competing phases.", "r²SCAN can give a metal moments that are too large, or that the real one lacks, and can choose the wrong order."], "caution": "Some of these results are doubtful; see the notes after them.", "values": {"sites": {"Cr1": {"Vzz_1e21_V_per_m2": -1.42, "asymmetry": 0.24, "isotope": "53Cr", "quadrupole_coupling_size_MHz": 5.14, "highest_NQR_line_MHz": 2.6}, "Cr2": {"Vzz_1e21_V_per_m2": 1.06, "asymmetry": 0.09, "isotope": "53Cr", "quadrupole_coupling_size_MHz": 3.84, "highest_NQR_line_MHz": 1.92}, "Al": {"Vzz_1e21_V_per_m2": -3.38, "asymmetry": 0.0, "Vzz_axis": "along c", "isotope": "27Al", "quadrupole_coupling_size_MHz": 12.0, "highest_NQR_line_MHz": 3.59}, "Si": {"Vzz_1e21_V_per_m2": -6.97, "asymmetry": 0.16}, "C": {"Vzz_1e21_V_per_m2": 0.58, "asymmetry": 0.42}}}, "structure": {"cell": {"a": 2.866, "c": 12.349}, "sites": [["Cr", "2g", 0, 0, 0.348], ["Cr", "2h", "1/3", "2/3", 0.17], ["Al", "1a", 0, 0, 0], ["Si", "1d", "1/3", "2/3", 0.5], ["C", "2i", "2/3", "1/3", 0.2571]], "relaxed_in": "r²SCAN", "starting_structure": "a calculated one from the Open Quantum Materials Database"}, "ground_state": {"method": "r²SCAN", "program": "dft", "energy_above_hull_meV_per_atom": 36, "magnetic_order": "antiferromagnetic"}, "notes_on_the_results": {"notes": ["By Löwdin's projections, Al's p orbital along the axis of Vzz holds 0.94 electrons, and the two across it 0.67 each on average. These counts move charge from anions to cations, so they compare only between sites with like neighbours, and to about 0.03 electron. In our tests such counts followed large changes of a gradient, but not always those of about 10%.", "At Cr1, Cr2, Si and C, a coarser mesh of k-points may change the gradient by up to a quarter, or by 0.04 × 10²¹ V/m² where it is small.", "The remaining notes are on the crystal's structure and ground state.", "In its magnetic order, a distortion strains the crystal by up to 0.8% and shifts atoms by up to 0.04 Å, which is averaged out in the structure that is given."]}, "run_times": {"this_property": ["r²SCAN single point with electric field gradients, 2 runs (16 atoms, spin-polarised): 35 s (504 k-points) and 65 s (1,080 k-points) on 16 vCPUs (AMD EPYC).", "r²SCAN single point (16 atoms, 504 k-points, spin-polarised): 42 s on 16 vCPUs (AMD EPYC).", "Together these used 38 vCPU-minutes."]}}